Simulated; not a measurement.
{"material": "amorphous Al₀.₉Si₀.₁N₁.₀₃ on GaN", "family": "amorphous insulators on GaN and silicon carbide", "design": {"channel": "GaN", "host": "Al", "guest": "Si", "share": 0.1, "nitrogen": 1}, "what": "one cell of amorphous Al₀.₉Si₀.₁N₁.₀₃", "formula": "Al59N67Si6", "method": "Quenched from the melt with the learned potential PET-MAD, which also gave the vibrations, and relaxed with its cell in r²SCAN (our DFT code). The gap with vibrations is from one snapshot, so its difference from the gap at rest is noisy. A gap is at Γ. It passes over one filled level for every 20 anions, and up to as many empty ones that are spread over fewer than ten atoms. Our DFT code is version 0.2.0, and VASP is version 6.6.1, in our patched build r10. PET-MAD gives forces in two ways, as the gradient of its energy and by a quicker direct prediction, which needn't agree with it. This cell was quenched with the gradient, and the glasses in the method's own check against measurements with the direct forces. The optical permittivity is from r²SCAN in VASP.", "check_against_measurements": {"summary": "Barriers for holes were compared with 18 photoemission values from three groups, mostly of simple oxides on GaN. A change of insulator within one group's values was 0.63 eV off, against 1.03 eV for predicting no change, but among the metal oxides alone it was hardly better than predicting no change. Barriers for electrons failed the same check (1.6 eV off, no better than no change), and oxynitrides, the interface's own dipole and the other properties are unchecked.", "properties": {"barrier for holes": {"bar": "missed, with an error in a change of 0.63 eV, where 0.5 was allowed and predicting no change gives 1.03", "least_change_taken_as_resolved": "0.65 eV"}}, "failed": {"barrier for electrons": "an error in a change of 1.63 eV, against a bar of 0.50 and 1.60 for predicting no change"}}, "known_limit": "Against 12 measured cases on GaN and SiC, ten of this method's conduction edges were within about 0.8 eV, as often high as low. MgO's was about 3 eV too low, and that of an oxide of Al and Ti 1.5 eV too high. So a change in the barrier for electrons between insulators was no better than predicting none.", "caveats": ["By our own rule, a cell is partly crystallised if its cations' strongest Bragg peak is over half a perfect crystal's. Glassy ones have 0.15 to 0.4 of it, and some lie between.", "The hybrid's gaps of these glasses can miss those of real films by about 2 eV either way. Silica's is 9.9 eV against a measured 8.9 (Afanas'ev and Stesmans, 2000), and MgO's barriers on GaN are 2.3 eV for holes and 0.1 for electrons, against a measured 1.2 and 2.8 (Supardan and colleagues, 2019)."], "quench_ps": 13.8, "partly_crystallised": false, "density_g_cm3": 3.094, "optical_permittivity_zz": 4.483, "gap_ev": {"r2scan": 2.749, "hse06": 3.471, "dielectric_dependent_pbe0": 3.998, "dielectric_dependent_pbe0_with_vibrations": 3.587}, "cations": {"Al": {"anions_around": 4.051, "median_bond_angstrom": 1.9}, "Si": {"anions_around": 4.0, "median_bond_angstrom": 1.754}}, "largest_force_left_ev_angstrom": 0.015, "structure_from_learned_potential": {"lattice_angstrom": [[11.332, 0.0, 0.0], [0.0, 11.332, 0.0], [0.0, 0.0, 11.332]], "sites_fractional": [["Al", 0.3792, 0.7409, 0.7806], ["Al", 0.8739, 0.6817, 0.643], ["Al", 0.9559, 0.7548, 0.4034], ["N", 0.2429, 0.659, 0.3748], ["N", 0.9087, 0.4758, 0.5651], ["Al", 0.0717, 0.9, 0.9868], ["Al", 0.1425, 0.6524, 0.245], ["Al", 0.422, 0.1212, 0.0879], ["Al", 0.4535, 0.2968, 0.3192], ["N", 0.4285, 0.0322, 0.5081], ["N", 0.6084, 0.8788, 0.64], ["Al", 0.6256, 0.567, 0.7002], ["N", 0.9266, 0.3896, 0.9382], ["N", 0.6148, 0.2943, 0.9138], ["N", 0.8381, 0.6374, 0.0269], ["N", 0.6849, 0.6097, 0.2769], ["N", 0.8453, 0.3936, 0.1987], ["N", 0.1662, 0.0015, 0.907], ["Al", 0.1032, 0.5827, 0.0355], ["Al", 0.2615, 0.1093, 0.523], ["Al", 0.0839, 0.2549, 0.4437], ["N", 0.5541, 0.0228, 0.1025], ["Al", 0.4031, 0.6217, 0.3763], ["N", 0.1902, 0.0543, 0.6568], ["N", 0.5029, 0.7451, 0.4229], ["Al", 0.3031, 0.0637, 0.281], ["Al", 0.5459, 0.3844, 0.0264], ["N", 0.5727, 0.3717, 0.2128], ["N", 0.0457, 0.999, 0.1205], ["Al", 0.1075, 0.6677, 0.8261], ["N", 0.3807, 0.6546, 0.923], ["Al", 0.8755, 0.534, 0.8912], ["N", 0.5015, 0.2681, 0.4807], ["Al", 0.9485, 0.9368, 0.7571], ["Si", 0.9897, 0.534, 0.4513], ["Al", 0.8523, 0.0742, 0.9033], ["Al", 0.2553, 0.424, 0.4384], ["Al", 0.5677, 0.7356, 0.5722], ["N", 0.539, 0.1446, 0.7018], ["N", 0.6833, 0.799, 0.9226], ["Al", 0.0742, 0.3649, 0.8816], ["Al", 0.427, 0.8866, 0.1546], ["N", 0.8438, 0.8457, 0.6788], ["N", 0.963, 0.6116, 0.7691], ["Al", 0.2431, 0.8993, 0.6687], ["Al", 0.139, 0.1197, 0.0339], ["N", 0.4527, 0.1406, 0.2656], ["N", 0.1565, 0.5123, 0.893], ["N", 0.0858, 0.8236, 0.3163], ["Al", 0.2031, 0.2573, 0.2114], ["Al", 0.604, 0.7568, 0.2928], ["Al", 0.8231, 0.1291, 0.4121], ["N", 0.4453, 0.5775, 0.2234], ["Al", 0.1884, 0.6837, 0.5673], ["Al", 0.7535, 0.5769, 0.4256], ["Al", 0.4835, 0.9896, 0.6615], ["N", 0.1648, 0.1068, 0.3665], ["Al", 0.6873, 0.6318, 0.9553], ["N", 0.5902, 0.5432, 0.0492], ["N", 0.8997, 0.6036, 0.3526], ["Al", 0.2124, 0.3554, 0.6617], ["N", 0.7093, 0.0477, 0.8266], ["N", 0.5712, 0.4179, 0.6653], ["Al", 0.568, 0.412, 0.5005], ["N", 0.6081, 0.9399, 0.3254], ["N", 0.7842, 0.2876, 0.6786], ["Al", 0.7048, 0.1354, 0.6807], ["N", 0.7966, 0.9046, 0.13], ["N", 0.7264, 0.0696, 0.5328], ["Al", 0.84, 0.8, 0.9989], ["Al", 0.3199, 0.5012, 0.9015], ["N", 0.6888, 0.1681, 0.314], ["Al", 0.2647, 0.7397, 0.012], ["Al", 0.3294, 0.9787, 0.9021], ["N", 0.0804, 0.4228, 0.3901], ["N", 0.4125, 0.1283, 0.9251], ["N", 0.2303, 0.274, 0.5229], ["Al", 0.7183, 0.3287, 0.2796], ["N", 0.3838, 0.9075, 0.7624], ["N", 0.3359, 0.8801, 0.0294], ["N", 0.1048, 0.7407, 0.9736], ["N", 0.4773, 0.6495, 0.6839], ["Al", 0.7789, 0.9202, 0.2972], ["Si", 0.5847, 0.5247, 0.2029], ["N", 0.2138, 0.5145, 0.601], ["N", 0.9584, 0.1001, 0.7696], ["N", 0.0622, 0.284, 0.1487], ["N", 0.3481, 0.3654, 0.7562], ["N", 0.722, 0.4052, 0.4365], ["Al", 0.0107, 0.4108, 0.2366], ["Al", 0.7511, 0.9047, 0.5508], ["N", 0.1663, 0.2326, 0.9079], ["N", 0.9231, 0.912, 0.9146], ["Al", 0.0318, 0.4974, 0.6717], ["Al", 0.6405, 0.8891, 0.0579], ["Al", 0.9067, 0.2989, 0.0706], ["Si", 0.8246, 0.3538, 0.54], ["N", 0.8996, 0.0387, 0.297], ["N", 0.7203, 0.5347, 0.8265], ["Al", 0.5688, 0.1459, 0.8687], ["Al", 0.5719, 0.1228, 0.4708], ["Si", 0.5893, 0.0719, 0.2455], ["N", 0.8128, 0.8276, 0.4202], ["N", 0.5473, 0.7809, 0.1403], ["Si", 0.8957, 0.0329, 0.1385], ["N", 0.8582, 0.1442, 0.0468], ["Al", 0.9436, 0.2326, 0.6788], ["N", 0.0266, 0.5609, 0.1735], ["Al", 0.4527, 0.9015, 0.4148], ["Al", 0.3901, 0.5164, 0.6355], ["N", 0.0235, 0.6676, 0.5321], ["Al", 0.0601, 0.9893, 0.2866], ["Al", 0.1281, 0.1108, 0.795], ["Si", 0.2287, 0.8138, 0.3777], ["N", 0.2528, 0.838, 0.5197], ["Al", 0.4687, 0.655, 0.0687], ["N", 0.3031, 0.365, 0.2817], ["N", 0.0601, 0.3418, 0.7157], ["Al", 0.6876, 0.3734, 0.7937], ["N", 0.267, 0.1302, 0.1347], ["Al", 0.3273, 0.2688, 0.9036], ["Al", 0.4724, 0.2851, 0.6571], ["Al", 0.7017, 0.8829, 0.7817], ["N", 0.2116, 0.7404, 0.7272], ["N", 0.2443, 0.6149, 0.1201], ["Al", 0.8557, 0.5695, 0.1864], ["N", 0.3751, 0.393, 0.0159], ["N", 0.9245, 0.2356, 0.4962], ["N", 0.335, 0.902, 0.2945], ["N", 0.4211, 0.4924, 0.4735], ["N", 0.7102, 0.6407, 0.5762], ["Al", 0.3301, 0.4771, 0.1617]]}, "structure_after_r2scan": {"lattice_angstrom": [[11.293, 0.003, 0.098], [0.003, 11.263, -0.135], [0.098, -0.135, 11.392]], "sites_fractional": [["Al", 0.3789, 0.7418, 0.7812], ["Al", 0.875, 0.6786, 0.6435], ["Al", 0.9549, 0.7536, 0.4036], ["N", 0.2421, 0.6576, 0.3752], ["N", 0.9099, 0.4752, 0.5673], ["Al", 0.0713, 0.9013, 0.9841], ["Al", 0.1432, 0.6553, 0.2455], ["Al", 0.4223, 0.1217, 0.0898], ["Al", 0.4528, 0.298, 0.3217], ["N", 0.4291, 0.0314, 0.5108], ["N", 0.61, 0.8795, 0.6411], ["Al", 0.6258, 0.5694, 0.6993], ["N", 0.9257, 0.3887, 0.938], ["N", 0.6162, 0.296, 0.9103], ["N", 0.8369, 0.6371, 0.0275], ["N", 0.6864, 0.6084, 0.2755], ["N", 0.8465, 0.3931, 0.1987], ["N", 0.1665, 0.0031, 0.9068], ["Al", 0.1054, 0.5844, 0.036], ["Al", 0.2638, 0.1091, 0.5243], ["Al", 0.0841, 0.2525, 0.4423], ["N", 0.5527, 0.0207, 0.1043], ["Al", 0.4031, 0.6213, 0.3778], ["N", 0.1947, 0.0579, 0.6592], ["N", 0.5036, 0.7461, 0.4232], ["Al", 0.2996, 0.0636, 0.2796], ["Al", 0.545, 0.3839, 0.0241], ["N", 0.5731, 0.37, 0.2131], ["N", 0.0453, 0.9985, 0.1199], ["Al", 0.1082, 0.6673, 0.8278], ["N", 0.3831, 0.6544, 0.9216], ["Al", 0.8757, 0.5331, 0.8912], ["N", 0.5007, 0.2673, 0.4824], ["Al", 0.9498, 0.9347, 0.7563], ["Si", 0.9884, 0.5334, 0.4525], ["Al", 0.8511, 0.0743, 0.903], ["Al", 0.2525, 0.4258, 0.4389], ["Al", 0.568, 0.7364, 0.5715], ["N", 0.5394, 0.1456, 0.7024], ["N", 0.6846, 0.7985, 0.9213], ["Al", 0.0744, 0.3656, 0.8803], ["Al", 0.4268, 0.887, 0.1541], ["N", 0.8449, 0.8458, 0.6766], ["N", 0.9642, 0.6114, 0.77], ["Al", 0.2439, 0.9013, 0.672], ["Al", 0.1365, 0.1239, 0.0363], ["N", 0.4497, 0.1408, 0.2661], ["N", 0.1569, 0.513, 0.8929], ["N", 0.0867, 0.8214, 0.3159], ["Al", 0.2029, 0.2592, 0.2113], ["Al", 0.603, 0.7555, 0.2906], ["Al", 0.8223, 0.1296, 0.4117], ["N", 0.4459, 0.5775, 0.2247], ["Al", 0.1842, 0.6861, 0.5692], ["Al", 0.752, 0.576, 0.424], ["Al", 0.4836, 0.9899, 0.6621], ["N", 0.1617, 0.1052, 0.3668], ["Al", 0.6864, 0.632, 0.956], ["N", 0.5904, 0.5416, 0.0497], ["N", 0.9, 0.6003, 0.354], ["Al", 0.2134, 0.3528, 0.6604], ["N", 0.7087, 0.0485, 0.8258], ["N", 0.5724, 0.4188, 0.6654], ["Al", 0.569, 0.4109, 0.5022], ["N", 0.6069, 0.9406, 0.3245], ["N", 0.7845, 0.2872, 0.6783], ["Al", 0.7057, 0.1347, 0.6809], ["N", 0.7957, 0.9049, 0.1291], ["N", 0.7266, 0.0695, 0.5317], ["Al", 0.8407, 0.7996, 0.9967], ["Al", 0.3207, 0.5004, 0.8995], ["N", 0.6885, 0.1672, 0.3141], ["Al", 0.2654, 0.7413, 0.0121], ["Al", 0.3295, 0.9802, 0.9045], ["N", 0.0787, 0.4205, 0.3893], ["N", 0.4146, 0.1292, 0.9283], ["N", 0.2301, 0.2741, 0.5192], ["Al", 0.7187, 0.3275, 0.2785], ["N", 0.3847, 0.9081, 0.7637], ["N", 0.3365, 0.8821, 0.0303], ["N", 0.1053, 0.7412, 0.976], ["N", 0.477, 0.6506, 0.6818], ["Al", 0.7781, 0.9204, 0.296], ["Si", 0.585, 0.5229, 0.2021], ["N", 0.211, 0.5142, 0.6004], ["N", 0.9587, 0.0993, 0.7697], ["N", 0.0635, 0.282, 0.146], ["N", 0.3476, 0.3665, 0.755], ["N", 0.724, 0.4034, 0.4374], ["Al", 0.0109, 0.4114, 0.2364], ["Al", 0.7528, 0.9042, 0.5508], ["N", 0.166, 0.2342, 0.9093], ["N", 0.9235, 0.9114, 0.9125], ["Al", 0.0338, 0.4948, 0.6717], ["Al", 0.6405, 0.8876, 0.0579], ["Al", 0.9077, 0.2995, 0.0693], ["Si", 0.8253, 0.353, 0.5413], ["N", 0.8987, 0.0386, 0.2958], ["N", 0.7208, 0.5365, 0.8243], ["Al", 0.5692, 0.1467, 0.8672], ["Al", 0.5726, 0.1217, 0.4731], ["Si", 0.5877, 0.0718, 0.2461], ["N", 0.8124, 0.8291, 0.417], ["N", 0.5468, 0.7794, 0.14], ["Si", 0.8954, 0.0326, 0.1378], ["N", 0.8585, 0.1437, 0.048], ["Al", 0.944, 0.2302, 0.6784], ["N", 0.0281, 0.5611, 0.1731], ["Al", 0.456, 0.9037, 0.4118], ["Al", 0.3884, 0.5178, 0.6334], ["N", 0.0205, 0.6703, 0.532], ["Al", 0.0588, 0.9869, 0.2841], ["Al", 0.1278, 0.1113, 0.797], ["Si", 0.2284, 0.8141, 0.3806], ["N", 0.2456, 0.839, 0.5226], ["Al", 0.466, 0.6524, 0.0706], ["N", 0.3029, 0.3669, 0.2816], ["N", 0.0606, 0.3399, 0.7156], ["Al", 0.6861, 0.3755, 0.7907], ["N", 0.2661, 0.13, 0.1353], ["Al", 0.3266, 0.2679, 0.9046], ["Al", 0.4742, 0.2857, 0.6585], ["Al", 0.7019, 0.8827, 0.7813], ["N", 0.2111, 0.7423, 0.7289], ["N", 0.2476, 0.6176, 0.1199], ["Al", 0.8557, 0.5686, 0.1859], ["N", 0.3747, 0.3944, 0.0147], ["N", 0.9256, 0.2334, 0.4976], ["N", 0.3352, 0.9014, 0.2969], ["N", 0.4221, 0.4922, 0.4729], ["N", 0.7105, 0.6409, 0.5752], ["Al", 0.3299, 0.4774, 0.1625]]}, "run_times": ["r²SCAN and HSE06 on the channel's crystal in our DFT code (4 atoms): 11 s on 16 vCPUs (Intel Xeon).", "melt and quench of the insulator on the channel with PET-MAD, 10 runs (349 atoms): 967 to 4,512 s each on 16 vCPUs (AMD EPYC, Intel Xeon).", "r²SCAN relaxation of the stack in our DFT code, 10 runs (439 atoms): 383 to 1,269 s each on 16 vCPUs (AMD EPYC, Intel Xeon).", "melt, quench and vibrations of the glass with PET-MAD, on its energy's gradient, 6 runs (132 atoms): 6,051 to 6,151 s each on 4 vCPUs (AMD EPYC).", "r²SCAN relaxation of the glass in our DFT code, 6 runs (132 atoms): 72 to 266 s each on 16 vCPUs (AMD EPYC, Intel Xeon).", "levels of the glass in our DFT code, once with HSE06 and twice with dielectric-dependent PBE0, 6 runs (132 atoms): 98 to 280 s each on 16 vCPUs (AMD EPYC, Intel Xeon)."]}